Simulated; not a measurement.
{"title": "Selective deposition: binding and first reactions of Ta(NMe₂)₅ [pentakis(dimethylamido)tantalum] on bare cubic TaN(100), distorted", "notation": "A star marks what is bound to the surface. NMe₂ is dimethylamido.", "series": [{"series": "Selective deposition: Ta(NMe₂)₅ [pentakis(dimethylamido)tantalum] on each surface", "what_changes": "the surface"}, {"series": "Selective deposition: each precursor on bare cubic TaN(100), distorted", "what_changes": "the precursor"}], "method": {"slab": "The slab was cut from the bulk crystal, with 3 atomic layers. The lowest is held at the bulk's places. The best arrangements from annealing with the learned potential PET-MAD-S were at most 0.01 eV lower in DFT. For this record DFT relaxed all but the 32 held atoms of the slab's 96 (Ta₄₈N₄₈), in a periodic cell of 12.41 by 12.41 Å at 90° (1.54 nm²) that is 27.5 Å high.", "dft": "Plane-wave PAW DFT, with a cutoff of 510 eV (around which the plane waves fade out), a 3×3 mesh of k-points centred on Γ, Gaussian smearing of 0.2 eV and a dipole correction. Each gas is one molecule in a box, at the same cutoff. Structures were converged on r²SCAN+rVV10's own forces, to 0.03 eV/Å unless a doubt says otherwise, by our optimiser, in which a learned potential only chooses the next point. Each energy is then a single point with a search for lower electronic states, magnetic ones included. The values in optB88-vdW, rev-vdW-DF2 and RPBE are such single points on r²SCAN+rVV10's structures, and not those methods' own minima or saddles. RPBE has no dispersion term, so can put a state that dispersion binds, as it does a large adsorbed molecule, far too high.", "search_for_poses": "Poses of the whole molecule were proposed by the learned potential PET-MAD-S 1.6.0 and another learned potential, from 240 starts and by brief heating. DFT relaxed 5 of the lowest. The bound state is the lowest that stayed whole, of those and of the reactions' own starts, and a lower one may exist.", "search_for_reactions": "The sorts of reaction were chosen by rule, from the molecule's groups and the face's sites. Each was searched with the potential PET-MAD (PET-MAD-S 1.6, learned from r²SCAN without spin), with D3(BJ) added, from many docked starts at a few sites of each kind and from the lowest poses, by climbing from half-made bonds and by driving them. It would flatten this face, so its forces on the face's atoms were shifted to vanish at DFT's structure. DFT followed the likeliest paths of the likeliest sorts, going by their tops and by how firmly their products are held. A product is its own path's, and a lower one may lie at another site. A saddle has a negative curvature in DFT, and was followed down on both sides. No barrier was searched for between the gas, the bound state and a path's own start. A lower path, or another reaction altogether, may exist.", "warnings": "The optimiser's points go through the program's interface for dynamics, which can warn of a trajectory's energy whenever the search jumps to an unrelated structure. A real change of electronic state at a given structure shows against its single point, and is then listed as a doubt.", "states": "All of these are r²SCAN+rVV10's, unless a key names another method. An atom's number is its place in the cell, and a bonded neighbour is any atom within about 1.3 times the sum of the covalent radii, which at a saddle can be a mere contact. Energies count from the surface before the step, with any arriving gas far away. An imaginary wavenumber is from DFT's curvature along a direction that the optimiser's model gave, so its size is a lower limit. Atoms' moments are Hirshfeld's. Where a molecule has no bound empty level, its LUMO is a state of its box. A d band's centre is taken from 10 eV below the Fermi level to 5 eV above. The dipole is the whole cell's, and is positive where its positive end is on top. Lists of vibrations hold the other atoms still, and so can give a smaller imaginary one. Positions are those of the molecule and the atoms that hold it, with the vacuum along +z."}, "known_errors": ["This method's transition states missed our check against measurements: r²SCAN+rVV10 put 18 of 19, mostly of small molecules on silicon and metals, lower against the gas than experiments do, and was off by 0.38 eV on average (76% of their mean size, or 3.7 decades in a rate at 250 °C), and rev-vdW-DF2 by 0.30 eV (59%). A second check judged r²SCAN+rVV10's mean errors by pass marks that we fixed beforehand. Its measurements are mostly of small molecules, and its desorptions mostly of weakly bound ones, near 200 K. The 55 free-energy barriers to desorption from metals were 22% off, mostly too high, which passes, but is no better than guessing one value for all (rev-vdW-DF2 was 30% off, mostly too low, and misses). Without Au and Ag r²SCAN+rVV10's error is 32%, which would miss. The 31 on bare oxides and graphite were 18% off, which passes (rev-vdW-DF2 was 29% off, and misses). The 20 prefactors of desorption were 1.5 decades off, mostly too high, which only just passes, but is no better than guessing one value for all. The 16 free-energy barriers to a first reaction on metals were 26% off, mostly too low, which misses (rev-vdW-DF2 was 26% off, mostly too low, and misses). The 14 free-energy barriers to a layer's decomposition on metals were 51% off, mostly too high, which misses, and is no better than guessing one value for all (rev-vdW-DF2 was 50% off, and misses). The worst was four times too high, in a perfect layer that left its fragments no free site, and 3 more layers gave no value. The 10 chances that a precursor reacts at a collision were 4.2 decades off, too high in 8, which misses, and is no better than guessing one value for all (rev-vdW-DF2 was 4.0 decades off, too high in 8, and misses). About half of those references are our estimates from the dose that saturates a face, whereas the calculation is for its best site. The 12 chances that H₂ or CH₄ reacts at a collision with a metal were 1.6 decades off, too high in 12, which passes (rev-vdW-DF2 was 1.0 decades off, too high in 10, and passes). The 43 full layers' densities were 27% off, which misses. On metals the outcome was right for 42 of 43 molecules that react on heating, and 18 of 27 that leave whole, which misses. Another 5 of its slowest cases hadn't ended. No rate was checked for a precursor of Mo, Ru or Hf, on a native oxide, or for any precursor on a layer.", "In r²SCAN+rVV10, 39 bound states moved by 0.02 eV on average (1% of the binding), and by 0.2 eV at most. The tops of 34 fastest reactions moved by 0.11 eV (11% of the barrier): four were lower by 0.1 to 0.5 eV, and three were higher, the worst by 0.8 and 1.2 eV. Once a slower reaction's top fell by 0.5 eV, which made it the fastest. Both searches share their potentials and their rules for sites, so they can miss the same path.", "Outside the rates, energies are electronic ones, extrapolated to no smearing, with no zero-point, thermal or entropy terms and no spin–orbit coupling. They hold for this slab and coverage, and the slab's size wasn't varied for this case.", "The face is one ideal slab, without steps, defects or impurities other than any that its description names, and it carries one such molecule in each cell.", "These are calculated steps on ideal slabs, and no forecast of whether or where a film grows, even where the methods agree. A rule that we built on such steps called 22 of 50 published cases of selective deposition rightly (44%), where always saying “no selectivity” gets 25.", "The TaN(100) slab isn't in its lowest form. The values here count from the slab as it was prepared, unless they say otherwise. We didn't test whether a state has taken a lower form.", "Our TaN(100) has only three planes, which may be too few. "], "doubts": ["Real cubic TaN has vacancies. This perfect, thin slab distorts, which lifts one top N in four and lowers the energy by about 0.17 eV for each top Ta. That pattern is this cell's, not a measured one, and an adsorbate can change it.", "Some of these results are doubtful; see the notes after them."], "binding": {"value": {"quantity": "adsorption energy, which is negative where it binds. With its sign turned it's the barrier to desorption, if none lies in the way of adsorption", "eV": {"r²SCAN+rVV10": -3.36, "optB88-vdW": -2.8, "rev-vdW-DF2": -2.42, "RPBE": 1.01}, "agreement": "The slab's 3 methods with dispersion agree on the sign, and span 0.94 eV, or 28% of r²SCAN+rVV10's value. RPBE, without dispersion, has the opposite sign to r²SCAN+rVV10."}, "held_by": "1 bond between its Ta and the face's N and 3 bonds between its N and the face's Ta", "shortest_distances_Å": {"its Ta to the face's N": 1.99, "its N to the face's Ta": 2.21}, "its_most_stretched_bond": "Ta–N, by 21%", "states": {"the surface alone": {"bonded_neighbours_Å": {"Ta78": "N62 2.13, N90 2.15, N89 2.21, N94 2.26, N93 2.32", "N90": "Ta74 2.15, Ta75 2.15, Ta78 2.15, Ta79 2.15, Ta47 2.69"}, "bader_charges_e": {"Ta78": 1.81, "N90": -1.67}, "moments_muB": {"cell": 0.12, "Ta78": 0.02, "N90": 0.0}, "work_function_eV": 3.34, "d_band_centres_from_the_fermi_level_eV": {"Ta78": -0.01}, "dipole_e_Å": 0.33}, "the free molecule": {"bonded_neighbours_Å": {"Ta97": "N126 1.98, N99 2.03, N135 2.03, N108 2.04, N117 2.04", "N126": "C125 1.45, C127 1.45, Ta97 1.98"}, "bader_charges_e": {"Ta97": 2.64, "N126": -1.25}, "homo_lumo_gap_eV": {"r²SCAN+rVV10": 3.62}}, "the bound molecule": {"bonded_neighbours_Å": {"Ta78": "N126 2.21, N94 2.23, N89 2.31, N90 2.33, N62 2.36, N93 2.50", "N90": "Ta74 1.90, Ta97 1.99, Ta78 2.33, Ta75 2.34", "Ta97": "N90 1.99, N99 2.09, N108 2.09, N135 2.28, N117 2.37, N126 2.39", "N126": "C127 1.47, C125 1.47, Ta78 2.21, Ta97 2.39"}, "bader_charges_e": {"Ta78": 1.76, "N90": -1.53, "Ta97": 2.4, "N126": -1.23, "sum over the atoms from the gas": -0.54}, "moments_muB": {"cell": -0.56, "Ta78": 0.0, "N90": 0.0, "Ta97": 0.0, "N126": 0.0}, "work_function_eV": 2.97, "dipole_e_Å": 0.57}}, "vibrations": {"method": "r²SCAN+rVV10, harmonic, with imaginary wavenumbers written as negative", "moving_atoms": "C10H30N6Ta", "zero_point_energy_less_the_reactants_eV": 0.15, "wavenumbers_per_cm": [3247, 3211, 3208, 3167, 3151, 3120, 3109, 3079, 3059, 3059, 3044, 3030, 3021, 3017, 2999, 2992, 2974, 2964, 2952, 2949, 2944, 2941, 2930, 2917, 2914, 2908, 2890, 2884, 2826, 2806, 1541, 1514, 1511, 1506, 1501, 1494, 1493, 1489, 1487, 1484, 1482, 1478, 1477, 1474, 1473, 1465, 1461, 1456, 1451, 1448, 1440, 1435, 1431, 1429, 1419, 1413, 1402, 1401, 1396, 1376, 1255, 1227, 1224, 1214, 1207, 1168, 1150, 1147, 1144, 1141, 1134, 1130, 1111, 1109, 1098, 1092, 1092, 1090, 1081, 1068, 1066, 1039, 1035, 1027, 1012, 971, 946, 917, 906, 903, 880, 564, 548, 536, 530, 510, 501, 473, 461, 427, 418, 407, 395, 388, 376, 371, 360, 344, 332, 327, 318, 306, 301, 293, 282, 275, 274, 266, 266, 258, 247, 243, 236, 230, 218, 217, 212, 199, 193, 174, 163, 154, 149, 138, 123, 114, 98, 93, 70, 65, 54]}, "positions_Å": "N62 1.58 7.92 8.22; Ta74 -1.58 7.77 10.23; Ta75 -1.33 10.70 10.58; Ta78 1.36 8.01 10.57; Ta79 1.53 10.87 10.44; N89 -0.04 6.18 10.41; N90 -0.62 8.71 11.57; N93 3.07 6.20 10.30; N94 3.17 9.30 10.36; Ta97 0.30 9.64 13.08; C98 1.64 8.92 15.87; N99 1.17 9.93 14.95; C100 1.17 11.20 15.63; H101 1.12 8.98 16.85; H102 1.47 7.92 15.48; H103 2.71 9.03 16.09; H104 0.68 11.97 15.04; H105 2.17 11.56 15.91; H106 0.60 11.13 16.58; C107 -1.94 7.43 13.86; N108 -1.03 8.50 14.22; C109 -1.35 8.79 15.61; H110 -1.77 6.54 14.49; H111 -1.84 7.12 12.82; H112 -3.00 7.71 14.02; H113 -0.88 9.71 15.95; H114 -1.03 7.98 16.27; H115 -2.43 8.89 15.75; C116 1.83 12.82 12.87; N117 1.83 11.38 12.57; C118 3.13 10.93 13.08; H119 1.80 13.03 13.94; H120 0.98 13.34 12.43; H121 2.76 13.28 12.50; H122 3.26 11.17 14.14; H123 3.95 11.46 12.54; H124 3.26 9.87 12.95; C125 3.09 7.58 13.14; N126 1.68 7.72 12.73; C127 1.04 6.48 13.21; H128 3.24 7.81 14.20; H129 3.75 8.25 12.57; H130 3.44 6.56 12.96; H131 1.10 6.39 14.30; H132 0.00 6.43 12.91; H133 1.56 5.60 12.79; C134 -1.46 12.43 13.30; N135 -1.47 11.05 12.79; C136 -2.77 10.51 13.22; H137 -0.54 12.94 13.05; H138 -2.30 13.00 12.87; H139 -1.58 12.44 14.39; H140 -2.85 10.51 14.31; H141 -3.58 11.16 12.84; H142 -2.93 9.50 12.85"}, "notes_on_the_binding": ["In optB88-vdW the atoms' moments differ much from r²SCAN+rVV10's in the surface alone and the bound molecule.", "In rev-vdW-DF2 the atoms' moments differ much from r²SCAN+rVV10's in the surface alone and the bound molecule.", "In RPBE the atoms' moments differ much from r²SCAN+rVV10's in the surface alone and the bound molecule."], "reactions": [{"sort": "scission of its Ta–NMe₂ bond", "equation": "Ta(NMe₂)₅ → Ta(NMe₂)₄* + NMe₂*", "reacting_bonds": {"where_the_path's_search_began": "with only the ligand brought to a Ta atom bonded to five N", "bonds_to_break": ["Ta97–N126"], "pairs_that_the_search_drew_together": ["N126–Ta78"]}, "outcome": "Two saddles were found on the path. The energy with all the products on the surface is that of intermediate 2, which lies below the path's end.", "doubts": ["Some of these results are doubtful; see the notes after them."], "values": [{"quantity": "barrier, from the bound molecule to the highest saddle", "eV": {"r²SCAN+rVV10": 0.64, "optB88-vdW": 0.46, "rev-vdW-DF2": 0.41, "RPBE": 0.42}, "agreement": "The slab's 3 methods with dispersion span 0.23 eV, or 36% of r²SCAN+rVV10's value."}, {"quantity": "energy of the highest saddle, from the reactants apart", "eV": {"r²SCAN+rVV10": -2.73, "optB88-vdW": -2.34, "rev-vdW-DF2": -2.01, "RPBE": 1.42}, "agreement": "The slab's 3 methods with dispersion agree on the sign, and span 0.72 eV, or 26% of r²SCAN+rVV10's value. RPBE, without dispersion, has the opposite sign to r²SCAN+rVV10."}, {"quantity": "largest rise to a saddle on the path itself, between the two states that give it in r²SCAN+rVV10", "definition": "The energy of saddle 2 less that of intermediate 2. It's the path's largest rise from a minimum to a later saddle.", "eV": {"r²SCAN+rVV10": 2.16, "optB88-vdW": 1.88, "rev-vdW-DF2": 1.8, "RPBE": 1.53}, "agreement": "The slab's 3 methods with dispersion span 0.36 eV, or 17% of r²SCAN+rVV10's value."}, {"quantity": "reaction energy with all the products on the surface, from the reactants apart", "eV": {"r²SCAN+rVV10": -5.32, "optB88-vdW": -4.69, "rev-vdW-DF2": -4.28, "RPBE": -0.99}, "agreement": "The slab's 3 methods with dispersion agree on the sign, and span 1.04 eV, or 20% of r²SCAN+rVV10's value. RPBE, without dispersion, has the same sign as r²SCAN+rVV10."}], "notes": ["Where two minima follow each other on the path, the saddle between them wasn't located. They can differ in conformation or in bonding.", "In the potential, 3 of the 9 paths that were found reached the product with no saddle.", "In optB88-vdW the atoms' moments differ much from r²SCAN+rVV10's in the surface before the step, intermediate 1, saddle 1, intermediate 2, saddle 2, the path's end and the products together on the surface.", "In rev-vdW-DF2 the atoms' moments differ much from r²SCAN+rVV10's in the surface before the step, intermediate 1, saddle 1, intermediate 2, saddle 2, the path's end and the products together on the surface.", "In RPBE the atoms' moments differ much from r²SCAN+rVV10's in the surface before the step, intermediate 1, saddle 1, intermediate 2, saddle 2, the path's end and the products together on the surface."], "states": [{"state": "the path's start", "is": "a minimum", "energy_eV": -2.97, "lengths_Å": {"Ta97–N126": 2.49, "N126–Ta78": 2.23}, "other_bonds_since_the_reactants": "Ta74–H111, Ta79–N117 and N90–Ta97 formed"}, {"state": "intermediate 1", "is": "a minimum", "energy_eV": -3.27, "lengths_Å": {"Ta97–N126": 3.06, "N126–Ta78": 2.22}, "bonded_neighbours_Å": {"Ta78": "N90 2.22, N126 2.22, N89 2.23, N94 2.25, N93 2.28, N62 2.31", "Ta97": "N90 1.98, N99 2.03, N108 2.04, N135 2.12, N117 2.28", "N126": "C127 1.45, C125 1.46, Ta78 2.22"}, "bader_charges_e": {"Ta78": 1.99, "Ta97": 2.48, "N126": -1.18, "sum over the atoms from the gas": -0.47}, "moments_muB": {"cell": -0.58, "Ta78": 0.0, "Ta97": 0.0, "N126": 0.0}, "work_function_eV": 2.46, "dipole_e_Å": 1.02, "other_bonds_since_the_reactants": "Ta74–H111, Ta75–N135, Ta79–N117 and N90–Ta97 formed"}, {"state": "saddle 1", "is": "a saddle", "energy_eV": -2.73, "lengths_Å": {"Ta97–N126": 3.96, "N126–Ta78": 2.21}, "imaginary_wavenumber_per_cm": 131, "bonded_neighbours_Å": {"Ta78": "N89 2.17, N126 2.21, N90 2.25, N93 2.27, N62 2.36, N94 2.36", "Ta97": "N90 1.98, N99 2.04, N108 2.05, N135 2.08, N117 2.25", "N126": "C125 1.45, C127 1.45, Ta78 2.21"}, "bader_charges_e": {"Ta78": 1.95, "Ta97": 2.43, "N126": -1.2, "sum over the atoms from the gas": -0.52}, "moments_muB": {"cell": -0.29, "Ta78": 0.0, "Ta97": 0.0, "N126": 0.0}, "work_function_eV": 2.45, "dipole_e_Å": 1.02, "other_bonds_since_the_reactants": "Ta74–H111, Ta75–N135, Ta79–N117 and N90–Ta97 formed"}, {"state": "intermediate 2", "is": "a minimum", "energy_eV": -5.32, "lengths_Å": {"Ta97–N126": 5.58, "N126–Ta78": 3.94}, "bonded_neighbours_Å": {"Ta78": "N90 1.93, N62 2.16, N93 2.19, N89 2.22, N94 2.26", "Ta97": "N90 1.94, N99 2.06, N135 2.19, N108 2.23, N117 2.26", "N126": "C127 1.45, C125 1.45, Ta77 2.02"}, "bader_charges_e": {"Ta78": 1.95, "Ta97": 2.1, "N126": -1.2, "sum over the atoms from the gas": -0.87}, "moments_muB": {"cell": 0.3, "Ta78": 0.0, "Ta97": 0.0, "N126": 0.0}, "work_function_eV": 2.68, "dipole_e_Å": 0.87, "other_bonds_since_the_reactants": "Ta74–N108, Ta75–N135, Ta77–N126, Ta79–N117 and N90–Ta97 formed, and Ta47–N90 and Ta75–N90 parted"}, {"state": "saddle 2", "is": "a saddle", "energy_eV": -3.15, "lengths_Å": {"Ta97–N126": 5.39, "N126–Ta78": 3.94}, "imaginary_wavenumber_per_cm": 50, "bonded_neighbours_Å": {"Ta78": "N62 2.13, N89 2.22, N90 2.25, N94 2.26, N93 2.32", "Ta97": "N90 1.98, N99 2.00, N135 2.02, N108 2.03, N117 2.30", "N126": "C127 1.44, C125 1.44, Ta77 2.04"}, "bader_charges_e": {"Ta78": 1.7, "Ta97": 2.5, "N126": -1.2, "sum over the atoms from the gas": -0.35}, "moments_muB": {"cell": -0.34, "Ta78": -0.11, "Ta97": -0.02, "N126": 0.0}, "work_function_eV": 2.43, "dipole_e_Å": 1.12, "other_bonds_since_the_reactants": "Ta74–H111, Ta77–N126, Ta79–N117 and N90–Ta97 formed"}, {"state": "the path's end", "is": "a minimum", "energy_eV": -3.24, "lengths_Å": {"Ta97–N126": 5.36, "N126–Ta78": 3.98}, "bonded_neighbours_Å": {"Ta78": "N62 2.13, N89 2.22, N94 2.26, N90 2.30, N93 2.33", "Ta97": "N90 1.99, N99 1.99, N135 2.00, N108 2.05, N117 2.28", "N126": "C125 1.44, C127 1.44, Ta77 2.04"}, "bader_charges_e": {"Ta78": 1.68, "Ta97": 2.51, "N126": -1.2, "sum over the atoms from the gas": -0.32}, "moments_muB": {"cell": -0.4, "Ta78": -0.1, "Ta97": -0.01, "N126": 0.0}, "work_function_eV": 2.45, "dipole_e_Å": 1.09, "other_bonds_since_the_reactants": "Ta74–H111, Ta77–N126, Ta79–N117 and N90–Ta97 formed"}, {"state": "the products together on the surface", "bonded_neighbours_Å": {"Ta78": "N90 1.93, N62 2.16, N93 2.19, N89 2.22, N94 2.26", "Ta97": "N90 1.94, N99 2.06, N135 2.19, N108 2.23, N117 2.26", "N126": "C127 1.45, C125 1.45, Ta77 2.02"}, "bader_charges_e": {"Ta78": 1.95, "Ta97": 2.1, "N126": -1.2}, "moments_muB": {"cell": 0.31, "Ta78": 0.0, "Ta97": 0.0, "N126": 0.0}, "work_function_eV": 2.68, "dipole_e_Å": 0.86}], "vibrations_at_its_top": {"method": "r²SCAN+rVV10, harmonic, with imaginary wavenumbers written as negative", "moving_atoms": "C10H30N6Ta2", "zero_point_energy_less_the_reactants_eV": 0.05, "wavenumbers_per_cm": [3147, 3140, 3126, 3103, 3099, 3087, 3083, 3069, 3031, 3024, 3018, 3007, 2983, 2980, 2973, 2971, 2962, 2960, 2958, 2944, 2941, 2938, 2929, 2928, 2927, 2913, 2909, 2894, 2886, 2878, 1519, 1510, 1505, 1497, 1493, 1491, 1487, 1487, 1482, 1482, 1479, 1471, 1471, 1467, 1464, 1459, 1454, 1452, 1450, 1449, 1439, 1434, 1428, 1427, 1423, 1422, 1408, 1403, 1393, 1383, 1267, 1235, 1226, 1224, 1220, 1163, 1156, 1155, 1148, 1144, 1139, 1133, 1120, 1114, 1110, 1100, 1094, 1094, 1085, 1079, 1070, 1045, 1040, 1034, 1025, 968, 956, 936, 919, 916, 678, 555, 552, 523, 509, 502, 477, 458, 448, 392, 384, 372, 361, 355, 347, 343, 332, 321, 317, 306, 300, 295, 291, 290, 277, 273, 267, 265, 253, 243, 237, 229, 219, 214, 206, 183, 179, 175, 163, 158, 146, 139, 138, 128, 121, 112, 110, 93, 82, 77, 65, 58, 41, -129]}, "positions_Å": {"saddle 1": "N62 1.58 7.93 8.12; Ta74 -1.51 7.87 10.24; Ta75 -1.48 10.81 10.42; Ta78 1.42 7.64 10.46; Ta79 1.41 10.76 10.44; N89 -0.18 6.17 10.47; N90 -0.07 9.05 11.38; N93 3.14 6.18 10.21; N94 3.13 9.26 10.37; Ta97 -0.25 9.98 13.12; C98 0.90 9.04 15.87; N99 0.38 10.11 15.06; C100 0.37 11.34 15.81; H101 0.32 8.92 16.80; H102 0.87 8.09 15.34; H103 1.94 9.22 16.17; H104 0.01 12.18 15.22; H105 1.37 11.60 16.20; H106 -0.29 11.25 16.69; C107 -2.15 7.47 13.14; N108 -1.51 8.55 13.85; C109 -2.09 8.56 15.19; H110 -2.28 6.57 13.76; H111 -1.51 7.11 12.32; H112 -3.15 7.73 12.76; H113 -1.76 9.43 15.76; H114 -1.81 7.65 15.75; H115 -3.18 8.57 15.14; C116 1.98 12.38 13.08; N117 1.68 11.02 12.63; C118 2.73 10.17 13.22; H119 1.93 12.45 14.17; H120 1.27 13.11 12.67; H121 2.98 12.68 12.77; H122 3.72 10.40 12.78; H123 2.53 9.12 13.03; H124 2.79 10.34 14.30; C125 2.95 6.66 13.08; N126 1.67 6.60 12.38; C127 0.71 6.01 13.31; H128 2.85 7.12 14.07; H129 3.68 7.27 12.53; H130 3.40 5.67 13.22; H131 0.37 6.71 14.09; H132 -0.17 5.65 12.78; H133 1.15 5.14 13.82; C134 -1.62 12.64 13.10; N135 -1.84 11.24 12.69; C136 -3.19 10.88 13.16; H137 -2.34 13.30 12.58; H138 -1.81 12.76 14.17; H139 -0.61 12.98 12.87; H140 -3.25 10.95 14.25; H141 -3.92 11.60 12.75; H142 -3.46 9.88 12.85", "the products together on the surface": "N62 1.59 7.90 8.06; Ta74 -1.41 7.94 10.54; Ta75 -1.56 10.84 10.45; Ta77 1.48 4.51 10.56; Ta78 1.57 7.68 10.20; Ta79 1.33 10.62 10.57; N89 -0.01 6.14 10.37; N90 0.60 8.63 11.57; N93 3.12 6.14 10.32; N94 3.15 9.29 10.34; Ta97 -0.46 9.70 12.81; C98 0.30 8.88 15.50; N99 -0.60 9.83 14.86; C100 -1.32 10.54 15.88; H101 -0.24 8.16 16.13; H102 0.87 8.31 14.76; H103 1.04 9.39 16.14; H104 -2.04 11.24 15.45; H105 -0.65 11.12 16.54; H106 -1.89 9.86 16.54; C107 -0.85 6.62 13.31; N108 -1.58 7.76 12.74; C109 -2.93 7.70 13.31; H110 -0.91 6.64 14.41; H111 0.19 6.61 13.00; H112 -1.31 5.68 12.98; H113 -3.61 8.37 12.79; H114 -2.92 7.97 14.37; H115 -3.33 6.68 13.21; C116 1.71 12.09 13.33; N117 1.54 10.75 12.77; C118 2.63 9.94 13.35; H119 1.37 12.13 14.38; H120 1.14 12.84 12.77; H121 2.76 12.40 13.29; H122 3.61 10.33 13.02; H123 2.55 8.90 13.04; H124 2.61 10.00 14.44; C125 2.68 5.24 13.30; N126 1.64 4.53 12.57; C127 0.94 3.68 13.51; H128 2.26 5.77 14.17; H129 3.19 5.97 12.67; H130 3.44 4.54 13.69; H131 0.57 4.26 14.36; H132 0.10 3.17 13.04; H133 1.62 2.91 13.93; C134 -1.65 12.59 13.08; N135 -1.99 11.25 12.61; C136 -3.37 11.00 13.03; H137 -2.33 13.34 12.62; H138 -1.77 12.69 14.16; H139 -0.63 12.85 12.82; H140 -3.45 10.79 14.11; H141 -4.00 11.88 12.82; H142 -3.79 10.14 12.51"}, "notes_on_the_results": {"doubts": ["Ta97–N126 parted between the path's start and intermediate 1, where no saddle was located, so the saddles given are those of other parts of the step.", "At the path's start Ta97–N126 parted already. No saddle was located for that, and one may lie higher.", "At saddle 2 none of the step's own bonds is clearly forming or breaking: each is either well beyond a bond's length or little changed by the unstable mode, in which H137 moves most. So it's either a very loose saddle or that of another motion on the way, such as a group's turning. Values that rest on it are this path's, and a better path may lie lower.", "The single point of the path's start has a force of 0.11 eV/Å, where the run that made its structure had 0.03. That run had no spin, and the single point has moments.", "The single point of intermediate 2 has a force of 0.20 eV/Å, where the run that made its structure had 0.02. That run had no spin, and the single point has moments.", "The single point of saddle 2 has a force of 0.24 eV/Å, where the run that made its structure had 0.02. That run had no spin, and the single point has moments.", "The single point of the path's end has a force of 0.18 eV/Å, where the run that made its structure had 0.02. That run had no spin, and the single point has moments.", "The single point of the products together on the surface has a force of 0.20 eV/Å, where the run that made its structure had 0.01. That run had no spin, and the single point has moments."]}}], "other_sorts_that_were_searched": [{"sort": "scission of one of its C–H bonds on the face's metal atoms", "equation": "Ta(NMe₂)₅ → C₁₀H₂₉N₅Ta* + H*, by C–H scission, on the face's metal atoms", "outcome": "The potential ranked it behind those above, so DFT didn't follow it."}, {"sort": "scission of one of its C–H bonds at the face's N", "equation": "Ta(NMe₂)₅ → C₁₀H₂₉N₅Ta* + H*, by C–H scission, with the H going to the face's N", "outcome": "The potential ranked it behind those above, so DFT didn't follow it."}], "rates": {"about": "Rates are by transition-state theory, from each named method's energies on r²SCAN+rVV10's structures, with a value for each temperature. The spread is the range of the methods' logarithms. rev-vdW-DF2 and optB88-vdW are close kin, so their agreement shows little. Gases are ideal, with their translation, rigid rotation, symmetry number and spin. Calculated vibrations are r²SCAN+rVV10's harmonic ones, of the whole molecule and of the surface's light atoms that it engages. A small imaginary one counts as real, and any under 50 cm⁻¹ is raised to that. Every site is taken to cover 0.2 nm², to match the calculated one, to ignore its neighbours and to trap each molecule that strikes it while it's empty. Desorption follows from that by detailed balance. “At once” marks a constant over kT/h, about 10¹³ s⁻¹, where this theory fails and no spread is given. A reaction's rate is how fast an unreacted site is converted for good, if that were its only reaction. A product can fall back until its by-product leaves, or until a further step uses it up, which is assumed to take a second. Only the time that a site spends unreacted is counted, so a rate can exceed that step's. The rate includes the wait for a molecule, so it can't exceed the collisions, and methods that all reach that limit may still differ on the barrier. Tunnelling, other conformers and a weakly bound molecule's free gliding are left out, so the spread isn't the whole error. These are single steps on an ideal face, and not rates of growth.", "celsius": [150, 250, 350, 450], "gas_pressure_Pa": 10, "log10_collisions_with_a_site_per_second": [4.1, 4.1, 4.0, 4.0], "the_whole_molecule": {"vibrations": "calculated", "entropy_of_adsorption_J_per_mol_K_at_250_C_and_1_bar": -306, "desorption": {"log10_prefactor_per_second_at_250_C": 23.8, "arrhenius_activation_energy_eV_at_250_C": {"r²SCAN+rVV10": 3.24, "rev-vdW-DF2": 2.29, "optB88-vdW": 2.68}, "log10_rate_constant_per_second": {"r²SCAN+rVV10": [-14.8, -7.4, -2.4, 1.2], "rev-vdW-DF2": [-3.5, 1.7, 5.3, 7.8], "optB88-vdW": [-8.1, -2.0, 2.2, 5.1], "spread": [11.3, 9.1, 7.7, 6.6]}}, "log10_share_of_sites_taken_if_it_did_not_react": {"r²SCAN+rVV10": [0.0, 0.0, 0.0, 0.0], "rev-vdW-DF2": [0.0, 0.0, -1.3, -3.8], "optB88-vdW": [0.0, 0.0, 0.0, -1.2], "spread": [0.0, 0.0, 1.3, 3.8]}}, "reactions": [{"equation": "Ta(NMe₂)₅ → Ta(NMe₂)₄* + NMe₂*", "vibrations": "calculated", "over_its_transition_state_from_the_bound_molecule": {"log10_prefactor_per_second_at_250_C": 14.4, "arrhenius_activation_energy_eV_at_250_C": {"r²SCAN+rVV10": 0.59, "rev-vdW-DF2": 0.36, "optB88-vdW": 0.41}, "log10_rate_constant_per_second": {"r²SCAN+rVV10": [7.4, 8.7, 9.7, 10.3], "rev-vdW-DF2": [10.2, 11.0, 11.5, 11.9], "optB88-vdW": [9.5, 10.5, 11.1, 11.6], "spread": [2.8, 2.3, 1.8, 1.6]}}, "log10_reverse_rate_constant_per_second": {"r²SCAN+rVV10": [-18.7, -12.9, -8.9, -6.0], "rev-vdW-DF2": [-14.8, -9.7, -6.3, -3.8], "optB88-vdW": [-15.9, -10.6, -7.0, -4.4], "spread": [3.9, 3.2, 2.6, 2.2]}, "log10_chance_that_a_colliding_molecule_reacts_before_it_leaves": {"r²SCAN+rVV10": [0.0, 0.0, 0.0, 0.0], "rev-vdW-DF2": [0.0, 0.0, 0.0, 0.0], "optB88-vdW": [0.0, 0.0, 0.0, 0.0], "spread": [0.0, 0.0, 0.0, 0.0]}, "log10_rate_per_site_per_second": {"r²SCAN+rVV10": [4.1, 4.1, 4.0, 4.0], "rev-vdW-DF2": [4.1, 4.1, 4.0, 4.0], "optB88-vdW": [4.1, 4.1, 4.0, 4.0], "spread": [0.0, 0.0, 0.0, 0.0]}}]}, "notes_on_the_results": {"doubts": ["The face has rearranged under the bound molecule, in that 2 of its Ta–N bonds parted. The binding includes that, and no barrier to it was searched for.", "The bound molecule has a bond far longer than in the gas (Ta–N, by 21%), so it's only loosely called whole.", "The single point of the bound molecule has a force of 0.13 eV/Å, where the run that made its structure had 0.03. That run had no spin, and the single point has moments.", "The program warned of the electronic state or energy of the bound molecule (changed order)."]}, "run_times": ["placing of the adsorbate's starts, by geometry alone: 14 s on 4 vCPUs (Intel Xeon).", "relaxations with a learned potential, and not DFT, 2 runs (142 atoms): 2 to 59 s each on one shared H100.", "anneals by molecular dynamics, and relaxations with a learned potential, and not DFT, 2 runs (142 atoms): 45 to 50 s each on one shared H100.", "search for poses with the learned potential PET-MAD-S 1.6.0 and D3 (142 atoms): 2,338 s on 16 vCPUs (AMD EPYC).", "r²SCAN+rVV10 relaxation, with the learned potential PET-MAD choosing the steps, 9 runs (96 to 142 atoms): 373 to 2,877 s each on 16 vCPUs (AMD EPYC, Intel Xeon).", "r²SCAN+rVV10 single point, with a search for lower electronic states, 11 runs (96 to 142 atoms): 3,517 to 12,608 s each on 32 vCPUs (AMD EPYC, Intel Xeon).", "r²SCAN+rVV10 relaxation of a molecule in the DFT code, with the learned potential PET-MAD choosing the steps (46 atoms): 90 s on 16 vCPUs (AMD EPYC).", "r²SCAN+rVV10 single point of a molecule in the DFT code, with a search for lower electronic states (46 atoms): 39 s on 16 vCPUs (AMD EPYC).", "search for the step's paths with the learned potential PET-MAD and D3(BJ), 3 runs (142 atoms): 3,782 to 6,297 s each on 16 vCPUs (AMD EPYC, Intel Xeon).", "r²SCAN+rVV10 search for saddles and their ends in the DFT code, with the learned potential PET-MAD choosing the steps (142 atoms): 48,387 s on 32 vCPUs (Intel Xeon).", "rev-vdW-DF2 single point, with a search for lower electronic states, 10 runs (96 to 142 atoms): 339 to 2,299 s each on 32 vCPUs (AMD EPYC, Intel Xeon).", "optB88-vdW single point, with a search for lower electronic states, 10 runs (96 to 142 atoms): 446 to 2,100 s each on 32 vCPUs (AMD EPYC, Intel Xeon).", "RPBE single point, with a search for lower electronic states, 10 runs (96 to 142 atoms): 670 to 3,038 s each on 32 vCPUs (AMD EPYC, Intel Xeon).", "rev-vdW-DF2 single point of a molecule in the DFT code, with a search for lower electronic states (46 atoms): 35 s on 16 vCPUs (Intel Xeon).", "optB88-vdW single point of a molecule in the DFT code, with a search for lower electronic states (46 atoms): 66 s on 16 vCPUs (Intel Xeon).", "RPBE single point of a molecule in the DFT code, with a search for lower electronic states (46 atoms): 55 s on 16 vCPUs (Intel Xeon).", "r²SCAN+rVV10 force constants by finite differences in the DFT code, 85 runs (46 to 142 atoms): 588 to 9,006 s each on 16 vCPUs (AMD EPYC, Intel Xeon)."]}